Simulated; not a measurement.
{"material": "amorphous B₀.₈Ga₀.₂O₁.₅ on GaN", "family": "amorphous insulators on GaN and silicon carbide", "design": {"channel": "GaN", "host": "B", "guest": "Ga", "share": 0.2, "nitrogen": 0}, "what": "one periodic stack of amorphous B₀.₈Ga₀.₂O₁.₅ and GaN(0001), with two interfaces", "formula": "Ga131B43H18N120O90", "method": "Quenched from the melt with the learned potential PET-MAD, and partly relaxed in r²SCAN with the channel's inner planes held. The barriers use this stack's line-up, HSE06 edges for the channel, and dielectric-dependent PBE0 edges for the vibrating glass. The channel is two mirrored halves, whose backs are capped with hydrogen and face each other across a gap.", "check_against_measurements": {"summary": "Barriers for holes were compared with 18 photoemission values from three groups, mostly of simple oxides on GaN. A change of insulator within one group's values was 0.63 eV off, against 1.03 eV for predicting no change, but among the metal oxides alone it was hardly better than predicting no change. Barriers for electrons failed the same check (1.6 eV off, no better than no change), and oxynitrides, the interface's own dipole and the other properties are unchecked.", "properties": {"barrier for holes": {"bar": "missed, with an error in a change of 0.63 eV, where 0.5 was allowed and predicting no change gives 1.03", "least_change_taken_as_resolved": "0.65 eV"}}, "failed": {"barrier for electrons": "an error in a change of 1.63 eV, against a bar of 0.50 and 1.60 for predicting no change"}}, "known_limit": "Against 12 measured cases on GaN and SiC, ten of this method's conduction edges were within about 0.8 eV, as often high as low. MgO's was about 3 eV too low, and that of an oxide of Al and Ti 1.5 eV too high. So a change in the barrier for electrons between insulators was no better than predicting none.", "caveats": ["By our own rule, a cell is partly crystallised if its cations' strongest Bragg peak is over half a perfect crystal's. Glassy ones have 0.15 to 0.4 of it, and some lie between.", "The hybrid's gaps of these glasses can miss those of real films by about 2 eV either way. Silica's is 9.9 eV against a measured 8.9 (Afanas'ev and Stesmans, 2000), and MgO's barriers on GaN are 2.3 eV for holes and 0.1 for electrons, against a measured 1.2 and 2.8 (Supardan and colleagues, 2019)."], "quench_ps": 13.8, "partly_crystallised": false, "strongest_bragg_peak_of_the_cations": 0.198, "barriers_ev": {"electrons": 3.154, "holes": 2.21}, "r2scan_gap_at_one_k_point_ev": 1.581, "largest_force_left_ev_angstrom": 0.068, "structure_from_learned_potential": {"lattice_angstrom": [[9.567, 5.524, 0.0], [-9.567, 5.524, 0.0], [0.0, 0.0, 48.246]], "sites_fractional": [["Ga", 0.9984, 0.5002, 0.5795], ["Ga", 0.1659, 0.8338, 0.579], ["Ga", 0.0015, 0.0001, 0.5823], ["Ga", 0.1607, 0.3283, 0.5797], ["Ga", 0.3317, 0.6602, 0.5801], ["Ga", 0.3351, 0.1594, 0.5834], ["Ga", 0.4958, 0.4982, 0.5814], ["Ga", 0.6649, 0.8369, 0.5812], ["Ga", 0.4928, 0.9936, 0.579], ["Ga", 0.6703, 0.3364, 0.583], ["Ga", 0.8346, 0.6692, 0.58], ["Ga", 0.8308, 0.1618, 0.5827], ["N", 0.1687, 0.6652, 0.5673], ["N", 0.3309, 0.998, 0.5664], ["N", 0.1713, 0.1652, 0.569], ["N", 0.3287, 0.4945, 0.567], ["N", 0.4963, 0.8287, 0.5672], ["N", 0.5, 0.3313, 0.5702], ["N", 0.6643, 0.6676, 0.5696], ["N", 0.8337, 0.9986, 0.5682], ["N", 0.6628, 0.1645, 0.5696], ["N", 0.8315, 0.4998, 0.5671], ["N", 0.9996, 0.8365, 0.5666], ["N", 0.9919, 0.3299, 0.568], ["Ga", 0.1673, 0.6667, 0.5272], ["Ga", 0.3327, 0.0002, 0.5268], ["Ga", 0.1676, 0.1656, 0.5283], ["Ga", 0.3327, 0.4993, 0.5271], ["Ga", 0.4995, 0.8325, 0.5271], ["Ga", 0.4999, 0.3323, 0.5287], ["Ga", 0.6665, 0.6671, 0.5281], ["Ga", 0.834, 0.0, 0.528], ["Ga", 0.6669, 0.1672, 0.5284], ["Ga", 0.8327, 0.4997, 0.5273], ["Ga", 0.9999, 0.8344, 0.5271], ["Ga", 0.9984, 0.3326, 0.5275], ["N", 0.0, 0.5, 0.5145], ["N", 0.1667, 0.8333, 0.5145], ["N", 0.0, 0.0, 0.5145], ["N", 0.1667, 0.3333, 0.5145], ["N", 0.3333, 0.6667, 0.5145], ["N", 0.3333, 0.1667, 0.5145], ["N", 0.5, 0.5, 0.5145], ["N", 0.6667, 0.8333, 0.5145], ["N", 0.5, 0.0, 0.5145], ["N", 0.6667, 0.3333, 0.5145], ["N", 0.8333, 0.6667, 0.5145], ["N", 0.8333, 0.1667, 0.5145], ["Ga", 0.0, 0.5, 0.4739], ["Ga", 0.1667, 0.8333, 0.4739], ["Ga", 0.0, 0.0, 0.4739], ["Ga", 0.1667, 0.3333, 0.4739], ["Ga", 0.3333, 0.6667, 0.4739], ["Ga", 0.3333, 0.1667, 0.4739], ["Ga", 0.5, 0.5, 0.4739], ["Ga", 0.6667, 0.8333, 0.4739], ["Ga", 0.5, 0.0, 0.4739], ["Ga", 0.6667, 0.3333, 0.4739], ["Ga", 0.8333, 0.6667, 0.4739], ["Ga", 0.8333, 0.1667, 0.4739], ["N", 0.1667, 0.6667, 0.4606], ["N", 0.3333, 1.0, 0.4606], ["N", 0.1667, 0.1667, 0.4606], ["N", 0.3333, 0.5, 0.4606], ["N", 0.5, 0.8333, 0.4606], ["N", 0.5, 0.3333, 0.4606], ["N", 0.6667, 0.6667, 0.4606], ["N", 0.8333, 1.0, 0.4606], ["N", 0.6667, 0.1667, 0.4606], ["N", 0.8333, 0.5, 0.4606], ["N", 0.0, 0.8333, 0.4606], ["N", 1.0, 0.3333, 0.4606], ["Ga", 0.1667, 0.6667, 0.4201], ["Ga", 0.3333, 1.0, 0.4201], ["Ga", 0.1667, 0.1667, 0.4201], ["Ga", 0.3333, 0.5, 0.4201], ["Ga", 0.5, 0.8333, 0.4201], ["Ga", 0.5, 0.3333, 0.4201], ["Ga", 0.6667, 0.6667, 0.4201], ["Ga", 0.8333, 1.0, 0.4201], ["Ga", 0.6667, 0.1667, 0.4201], ["Ga", 0.8333, 0.5, 0.4201], ["Ga", 0.0, 0.8333, 0.4201], ["Ga", 1.0, 0.3333, 0.4201], ["N", 0.0, 0.5, 0.4068], ["N", 0.1667, 0.8333, 0.4068], ["N", 0.0, 0.0, 0.4068], ["N", 0.1667, 0.3333, 0.4068], ["N", 0.3333, 0.6667, 0.4068], ["N", 0.3333, 0.1667, 0.4068], ["N", 0.5, 0.5, 0.4068], ["N", 0.6667, 0.8333, 0.4068], ["N", 0.5, 0.0, 0.4068], ["N", 0.6667, 0.3333, 0.4068], ["N", 0.8333, 0.6667, 0.4068], ["N", 0.8333, 0.1667, 0.4068], ["Ga", 0.0, 0.5, 0.3662], ["Ga", 0.1667, 0.8333, 0.3662], ["Ga", 0.0, 0.0, 0.3662], ["Ga", 0.1667, 0.3333, 0.3662], ["Ga", 0.3333, 0.6667, 0.3662], ["Ga", 0.3333, 0.1667, 0.3662], ["Ga", 0.5, 0.5, 0.3662], ["Ga", 0.6667, 0.8333, 0.3662], ["Ga", 0.5, 0.0, 0.3662], ["Ga", 0.6667, 0.3333, 0.3662], ["Ga", 0.8333, 0.6667, 0.3662], ["Ga", 0.8333, 0.1667, 0.3662], ["N", 0.1667, 0.6667, 0.353], ["N", 0.3333, 1.0, 0.353], ["N", 0.1667, 0.1667, 0.353], ["N", 0.3333, 0.5, 0.353], ["N", 0.5, 0.8333, 0.353], ["N", 0.5, 0.3333, 0.353], ["N", 0.6667, 0.6667, 0.353], ["N", 0.8333, 1.0, 0.353], ["N", 0.6667, 0.1667, 0.353], ["N", 0.8333, 0.5, 0.353], ["N", 0.0, 0.8333, 0.353], ["N", 1.0, 0.3333, 0.353], ["H", 0.3333, 1.0, 0.3318], ["H", 0.1667, 0.1667, 0.3318], ["H", 0.3333, 0.5, 0.3318], ["H", 0.5, 0.8333, 0.3318], ["H", 0.6667, 0.6667, 0.3318], ["H", 0.6667, 0.1667, 0.3318], ["H", 0.8333, 0.5, 0.3318], ["H", 0.0, 0.8333, 0.3318], ["H", 1.0, 0.3333, 0.3318], ["Ga", 0.0061, 0.5016, 0.0021], ["Ga", 0.1827, 0.8337, 0.0008], ["Ga", 0.99, 0.9933, 0.9992], ["Ga", 0.1519, 0.3239, 0.9979], ["Ga", 0.3375, 0.6837, 0.9989], ["Ga", 0.3297, 0.1664, 0.9989], ["Ga", 0.498, 0.5015, 0.9971], ["Ga", 0.6738, 0.8368, 0.9982], ["Ga", 0.5015, 0.0018, 0.0031], ["Ga", 0.6691, 0.339, 0.0019], ["Ga", 0.835, 0.6623, 0.9985], ["Ga", 0.8326, 0.1693, 0.0038], ["N", 0.1681, 0.6665, 0.0155], ["N", 0.3357, 0.0061, 0.0141], ["N", 0.1607, 0.1622, 0.0124], ["N", 0.3273, 0.5012, 0.0086], ["N", 0.5055, 0.8377, 0.0148], ["N", 0.4985, 0.3363, 0.012], ["N", 0.6679, 0.6644, 0.0115], ["N", 0.8312, 0.0028, 0.015], ["N", 0.666, 0.1714, 0.0142], ["N", 0.8378, 0.5006, 0.0143], ["N", 0.0068, 0.8312, 0.0106], ["N", 0.9989, 0.3336, 0.0151], ["Ga", 0.1674, 0.667, 0.0548], ["Ga", 0.3332, 0.001, 0.0543], ["Ga", 0.1655, 0.1658, 0.0531], ["Ga", 0.3323, 0.5004, 0.0521], ["Ga", 0.5009, 0.8332, 0.0542], ["Ga", 0.4993, 0.3338, 0.0532], ["Ga", 0.6666, 0.6663, 0.0527], ["Ga", 0.8326, 0.9993, 0.0545], ["Ga", 0.6666, 0.1672, 0.0547], ["Ga", 0.8345, 0.5006, 0.0543], ["Ga", 0.001, 0.8329, 0.0528], ["Ga", 0.0008, 0.3337, 0.0547], ["N", 0.0, 0.5, 0.0671], ["N", 0.1667, 0.8333, 0.0671], ["N", 0.0, 0.0, 0.0671], ["N", 0.1667, 0.3333, 0.0671], ["N", 0.3333, 0.6667, 0.0671], ["N", 0.3333, 0.1667, 0.0671], ["N", 0.5, 0.5, 0.0671], ["N", 0.6667, 0.8333, 0.0671], ["N", 0.5, 0.0, 0.0671], ["N", 0.6667, 0.3333, 0.0671], ["N", 0.8333, 0.6667, 0.0671], ["N", 0.8333, 0.1667, 0.0671], ["Ga", 0.0, 0.5, 0.1077], ["Ga", 0.1667, 0.8333, 0.1077], ["Ga", 0.0, 0.0, 0.1077], ["Ga", 0.1667, 0.3333, 0.1077], ["Ga", 0.3333, 0.6667, 0.1077], ["Ga", 0.3333, 0.1667, 0.1077], ["Ga", 0.5, 0.5, 0.1077], ["Ga", 0.6667, 0.8333, 0.1077], ["Ga", 0.5, 0.0, 0.1077], ["Ga", 0.6667, 0.3333, 0.1077], ["Ga", 0.8333, 0.6667, 0.1077], ["Ga", 0.8333, 0.1667, 0.1077], ["N", 0.1667, 0.6667, 0.1209], ["N", 0.3333, 1.0, 0.1209], ["N", 0.1667, 0.1667, 0.1209], ["N", 0.3333, 0.5, 0.1209], ["N", 0.5, 0.8333, 0.1209], ["N", 0.5, 0.3333, 0.1209], ["N", 0.6667, 0.6667, 0.1209], ["N", 0.8333, 1.0, 0.1209], ["N", 0.6667, 0.1667, 0.1209], ["N", 0.8333, 0.5, 0.1209], ["N", 0.0, 0.8333, 0.1209], ["N", 1.0, 0.3333, 0.1209], ["Ga", 0.1667, 0.6667, 0.1615], ["Ga", 0.3333, 1.0, 0.1615], ["Ga", 0.1667, 0.1667, 0.1615], ["Ga", 0.3333, 0.5, 0.1615], ["Ga", 0.5, 0.8333, 0.1615], ["Ga", 0.5, 0.3333, 0.1615], ["Ga", 0.6667, 0.6667, 0.1615], ["Ga", 0.8333, 1.0, 0.1615], ["Ga", 0.6667, 0.1667, 0.1615], ["Ga", 0.8333, 0.5, 0.1615], ["Ga", 0.0, 0.8333, 0.1615], ["Ga", 1.0, 0.3333, 0.1615], ["N", 0.0, 0.5, 0.1748], ["N", 0.1667, 0.8333, 0.1748], ["N", 0.0, 0.0, 0.1748], ["N", 0.1667, 0.3333, 0.1748], ["N", 0.3333, 0.6667, 0.1748], ["N", 0.3333, 0.1667, 0.1748], ["N", 0.5, 0.5, 0.1748], ["N", 0.6667, 0.8333, 0.1748], ["N", 0.5, 0.0, 0.1748], ["N", 0.6667, 0.3333, 0.1748], ["N", 0.8333, 0.6667, 0.1748], ["N", 0.8333, 0.1667, 0.1748], ["Ga", 0.0, 0.5, 0.2153], ["Ga", 0.1667, 0.8333, 0.2153], ["Ga", 0.0, 0.0, 0.2153], ["Ga", 0.1667, 0.3333, 0.2153], ["Ga", 0.3333, 0.6667, 0.2153], ["Ga", 0.3333, 0.1667, 0.2153], ["Ga", 0.5, 0.5, 0.2153], ["Ga", 0.6667, 0.8333, 0.2153], ["Ga", 0.5, 0.0, 0.2153], ["Ga", 0.6667, 0.3333, 0.2153], ["Ga", 0.8333, 0.6667, 0.2153], ["Ga", 0.8333, 0.1667, 0.2153], ["N", 0.1667, 0.6667, 0.2286], ["N", 0.3333, 1.0, 0.2286], ["N", 0.1667, 0.1667, 0.2286], ["N", 0.3333, 0.5, 0.2286], ["N", 0.5, 0.8333, 0.2286], ["N", 0.5, 0.3333, 0.2286], ["N", 0.6667, 0.6667, 0.2286], ["N", 0.8333, 1.0, 0.2286], ["N", 0.6667, 0.1667, 0.2286], ["N", 0.8333, 0.5, 0.2286], ["N", 0.0, 0.8333, 0.2286], ["N", 1.0, 0.3333, 0.2286], ["H", 0.3333, 1.0, 0.2497], ["H", 0.1667, 0.1667, 0.2497], ["H", 0.3333, 0.5, 0.2497], ["H", 0.5, 0.8333, 0.2497], ["H", 0.6667, 0.6667, 0.2497], ["H", 0.6667, 0.1667, 0.2497], ["H", 0.8333, 0.5, 0.2497], ["H", 0.0, 0.8333, 0.2497], ["H", 1.0, 0.3333, 0.2497], ["B", 0.9651, 0.8087, 0.8624], ["O", 0.1857, 0.2274, 0.7821], ["O", 0.1754, 0.6285, 0.6666], ["Ga", 0.0998, 0.4653, 0.727], ["O", 0.3094, 0.1178, 0.7688], ["O", 0.6505, 0.1743, 0.9104], ["O", 0.6307, 0.9168, 0.7764], ["Ga", 0.4549, 0.8163, 0.6394], ["B", 0.0143, 0.8213, 0.9134], ["Ga", 0.2101, 0.4526, 0.8989], ["O", 0.1486, 0.563, 0.9201], ["B", 0.7419, 0.0478, 0.7761], ["O", 0.4233, 0.9384, 0.6161], ["B", 0.9471, 0.187, 0.9507], ["O", 0.4621, 0.4957, 0.6186], ["O", 0.3082, 0.8104, 0.9722], ["O", 0.0542, 0.9461, 0.8556], ["B", 0.9081, 0.9816, 0.7545], ["B", 0.1942, 0.3485, 0.7752], ["B", 0.0048, 0.6818, 0.7991], ["B", 0.3668, 0.522, 0.6298], ["O", 0.9045, 0.7247, 0.8403], ["O", 0.7217, 0.7952, 0.9297], ["O", 0.0154, 0.2964, 0.7055], ["B", 0.3561, 0.8191, 0.764], ["B", 0.3848, 0.0513, 0.7692], ["O", 0.2555, 0.468, 0.7906], ["O", 0.4932, 0.6223, 0.7791], ["O", 0.0153, 0.5499, 0.7441], ["O", 0.9693, 0.8907, 0.9304], ["O", 0.7242, 0.8154, 0.6693], ["B", 0.8515, 0.8271, 0.6719], ["B", 0.9266, 0.5829, 0.7313], ["B", 0.2765, 0.6309, 0.683], ["Ga", 0.0147, 0.494, 0.6519], ["B", 0.3424, 0.2086, 0.7024], ["O", 0.8699, 0.6589, 0.7422], ["O", 0.0708, 0.2396, 0.9638], ["O", 0.8823, 0.6816, 0.6166], ["Ga", 0.5763, 0.314, 0.8401], ["O", 0.3197, 0.6885, 0.8304], ["O", 0.7965, 0.125, 0.6199], ["O", 0.6221, 0.9937, 0.6553], ["B", 0.043, 0.5193, 0.9403], ["B", 0.8592, 0.5942, 0.6823], ["O", 0.2605, 0.5756, 0.7084], ["B", 0.3238, 0.9948, 0.6838], ["B", 0.2881, 0.6666, 0.8591], ["B", 0.7177, 0.4092, 0.6458], ["O", 0.3174, 0.397, 0.9218], ["O", 0.6032, 0.1632, 0.6846], ["O", 0.7112, 0.3645, 0.6202], ["O", 0.1837, 0.192, 0.8574], ["B", 0.4072, 0.8979, 0.9523], ["O", 0.7944, 0.1203, 0.6909], ["B", 0.9833, 0.1703, 0.8996], ["B", 0.1678, 0.3073, 0.6404], ["O", 0.4989, 0.2749, 0.9089], ["B", 0.8496, 0.863, 0.9428], ["O", 0.5616, 0.7702, 0.9667], ["O", 0.5213, 0.0217, 0.9638], ["O", 0.1255, 0.816, 0.9229], ["O", 0.9973, 0.0106, 0.6194], ["O", 0.015, 0.5598, 0.6169], ["O", 0.6109, 0.3632, 0.6643], ["Ga", 0.6757, 0.1755, 0.9458], ["B", 0.9072, 0.7562, 0.7624], ["B", 0.4266, 0.5066, 0.9356], ["O", 0.9071, 0.4821, 0.9333], ["O", 0.7381, 0.1615, 0.7855], ["O", 0.6328, 0.8742, 0.6184], ["O", 0.2767, 0.085, 0.6871], ["O", 0.8825, 0.567, 0.8069], ["B", 0.5721, 0.2183, 0.8957], ["O", 0.7068, 0.3488, 0.9625], ["B", 0.6993, 0.0075, 0.6311], ["O", 0.6116, 0.7087, 0.725], ["O", 0.4797, 0.638, 0.9267], ["O", 0.8548, 0.8997, 0.9703], ["B", 0.569, 0.2645, 0.6848], ["O", 0.2733, 0.2675, 0.7131], ["B", 0.2482, 0.7004, 0.8097], ["O", 0.3199, 0.7038, 0.7826], ["O", 0.4165, 0.821, 0.7395], ["O", 0.005, 0.0216, 0.7347], ["B", 0.8278, 0.5868, 0.8318], ["B", 0.6205, 0.1762, 0.7877], ["B", 0.5934, 0.7417, 0.9414], ["O", 0.3466, 0.9351, 0.7072], ["O", 0.1142, 0.3168, 0.6158], ["O", 0.4774, 0.4606, 0.9574], ["O", 0.8645, 0.7163, 0.6825], ["O", 0.4168, 0.3245, 0.8424], ["O", 0.1294, 0.7008, 0.8091], ["O", 0.8475, 0.5176, 0.6578], ["B", 0.4446, 0.9068, 0.7165], ["B", 0.2555, 0.1579, 0.79], ["O", 0.0061, 0.7806, 0.7814], ["B", 0.0701, 0.0687, 0.865], ["O", 0.5699, 0.9449, 0.7033], ["O", 0.948, 0.7604, 0.8889], ["O", 0.2479, 0.7503, 0.8713], ["O", 0.0768, 0.5123, 0.9669], ["B", 0.8136, 0.4823, 0.9524], ["O", 0.9731, 0.0647, 0.8833], ["O", 0.5951, 0.2411, 0.8076], ["O", 0.2787, 0.4341, 0.6504], ["O", 0.305, 0.5657, 0.871], ["O", 0.0461, 0.304, 0.8918], ["O", 0.1316, 0.349, 0.7505], ["O", 0.1336, 0.8081, 0.6168], ["O", 0.3416, 0.9527, 0.6581], ["O", 0.9216, 0.3172, 0.6622], ["O", 0.8393, 0.838, 0.7633], ["O", 0.7167, 0.4915, 0.8446], ["B", 0.3663, 0.5944, 0.7843], ["O", 0.9175, 0.1293, 0.9251], ["O", 0.3549, 0.6401, 0.6196], ["O", 0.1134, 0.1859, 0.6553], ["O", 0.2607, 0.1254, 0.8165], ["O", 0.9722, 0.9487, 0.6666], ["O", 0.8244, 0.6011, 0.9622], ["O", 0.8682, 0.0702, 0.7649], ["O", 0.402, 0.8699, 0.9256], ["B", 0.9085, 0.245, 0.6854], ["Ga", 0.5909, 0.7808, 0.6944], ["B", 0.2898, 0.2166, 0.8391], ["O", 0.3459, 0.1085, 0.6203], ["O", 0.5248, 0.1143, 0.7656], ["B", 0.0266, 0.0484, 0.646], ["B", 0.0081, 0.6902, 0.6183], ["Ga", 0.3911, 0.2725, 0.9358], ["Ga", 0.2357, 0.7568, 0.9082], ["Ga", 0.0986, 0.2023, 0.7241], ["O", 0.4851, 0.272, 0.7048], ["O", 0.8885, 0.5355, 0.7044], ["O", 0.3124, 0.9066, 0.772], ["O", 0.3134, 0.1441, 0.9617], ["B", 0.6535, 0.0688, 0.6828], ["O", 0.8272, 0.1759, 0.9643], ["B", 0.3611, 0.0054, 0.631], ["O", 0.4189, 0.7163, 0.6733], ["O", 0.5729, 0.2058, 0.8683], ["Ga", 0.6255, 0.7691, 0.7593]]}, "structure_after_r2scan": {"lattice_angstrom": [[9.567, 5.524, 0.0], [-9.567, 5.524, 0.0], [0.0, 0.0, 48.246]], "sites_fractional": [["Ga", 0.9997, 0.501, 0.5799], ["Ga", 0.1668, 0.8347, 0.5793], ["Ga", 0.0027, 0.0015, 0.5825], ["Ga", 0.162, 0.3293, 0.5798], ["Ga", 0.3329, 0.6615, 0.5805], ["Ga", 0.3364, 0.1611, 0.5835], ["Ga", 0.4965, 0.4992, 0.5817], ["Ga", 0.6664, 0.8391, 0.5815], ["Ga", 0.4935, 0.9949, 0.5795], ["Ga", 0.6716, 0.3379, 0.5835], ["Ga", 0.8357, 0.6702, 0.5804], ["Ga", 0.832, 0.1636, 0.5826], ["N", 0.1697, 0.6661, 0.5675], ["N", 0.3316, 0.9987, 0.5666], ["N", 0.1723, 0.1662, 0.569], ["N", 0.33, 0.4962, 0.5671], ["N", 0.4973, 0.8302, 0.5675], ["N", 0.5015, 0.3329, 0.5703], ["N", 0.6656, 0.6692, 0.5699], ["N", 0.835, 0.0002, 0.5683], ["N", 0.6634, 0.1657, 0.5697], ["N", 0.833, 0.5009, 0.5673], ["N", 0.0007, 0.8375, 0.5668], ["N", 0.9935, 0.3313, 0.5681], ["Ga", 0.1675, 0.6667, 0.5273], ["Ga", 0.3328, 0.0002, 0.527], ["Ga", 0.1678, 0.1658, 0.5283], ["Ga", 0.3329, 0.4996, 0.5273], ["Ga", 0.4995, 0.8327, 0.5273], ["Ga", 0.5001, 0.3327, 0.5288], ["Ga", 0.6667, 0.6673, 0.5283], ["Ga", 0.8342, 0.0002, 0.528], ["Ga", 0.6668, 0.1674, 0.5285], ["Ga", 0.8329, 0.4998, 0.5275], ["Ga", 1.0, 0.8345, 0.5273], ["Ga", 0.9985, 0.3329, 0.5276], ["N", 0.0, 0.5, 0.5145], ["N", 0.1667, 0.8333, 0.5145], ["N", 0.0, 0.0, 0.5145], ["N", 0.1667, 0.3333, 0.5145], ["N", 0.3333, 0.6667, 0.5145], ["N", 0.3333, 0.1667, 0.5145], ["N", 0.5, 0.5, 0.5145], ["N", 0.6667, 0.8333, 0.5145], ["N", 0.5, 0.0, 0.5145], ["N", 0.6667, 0.3333, 0.5145], ["N", 0.8333, 0.6667, 0.5145], ["N", 0.8333, 0.1667, 0.5145], ["Ga", 0.0, 0.5, 0.4739], ["Ga", 0.1667, 0.8333, 0.4739], ["Ga", 0.0, 0.0, 0.4739], ["Ga", 0.1667, 0.3333, 0.4739], ["Ga", 0.3333, 0.6667, 0.4739], ["Ga", 0.3333, 0.1667, 0.4739], ["Ga", 0.5, 0.5, 0.4739], ["Ga", 0.6667, 0.8333, 0.4739], ["Ga", 0.5, 0.0, 0.4739], ["Ga", 0.6667, 0.3333, 0.4739], ["Ga", 0.8333, 0.6667, 0.4739], ["Ga", 0.8333, 0.1667, 0.4739], ["N", 0.1667, 0.6667, 0.4606], ["N", 0.3333, 1.0, 0.4606], ["N", 0.1667, 0.1667, 0.4606], ["N", 0.3333, 0.5, 0.4606], ["N", 0.5, 0.8333, 0.4606], ["N", 0.5, 0.3333, 0.4606], ["N", 0.6667, 0.6667, 0.4606], ["N", 0.8333, 1.0, 0.4606], ["N", 0.6667, 0.1667, 0.4606], ["N", 0.8333, 0.5, 0.4606], ["N", 0.0, 0.8333, 0.4606], ["N", 1.0, 0.3333, 0.4606], ["Ga", 0.1667, 0.6667, 0.4201], ["Ga", 0.3333, 1.0, 0.4201], ["Ga", 0.1667, 0.1667, 0.4201], ["Ga", 0.3333, 0.5, 0.4201], ["Ga", 0.5, 0.8333, 0.4201], ["Ga", 0.5, 0.3333, 0.4201], ["Ga", 0.6667, 0.6667, 0.4201], ["Ga", 0.8333, 1.0, 0.4201], ["Ga", 0.6667, 0.1667, 0.4201], ["Ga", 0.8333, 0.5, 0.4201], ["Ga", 0.0, 0.8333, 0.4201], ["Ga", 1.0, 0.3333, 0.4201], ["N", 0.0, 0.5, 0.4068], ["N", 0.1667, 0.8333, 0.4068], ["N", 0.0, 0.0, 0.4068], ["N", 0.1667, 0.3333, 0.4068], ["N", 0.3333, 0.6667, 0.4068], ["N", 0.3333, 0.1667, 0.4068], ["N", 0.5, 0.5, 0.4068], ["N", 0.6667, 0.8333, 0.4068], ["N", 0.5, 0.0, 0.4068], ["N", 0.6667, 0.3333, 0.4068], ["N", 0.8333, 0.6667, 0.4068], ["N", 0.8333, 0.1667, 0.4068], ["Ga", 0.0, 0.5, 0.3662], ["Ga", 0.1667, 0.8333, 0.3662], ["Ga", 0.0, 0.0, 0.3662], ["Ga", 0.1667, 0.3333, 0.3662], ["Ga", 0.3333, 0.6667, 0.3662], ["Ga", 0.3333, 0.1667, 0.3662], ["Ga", 0.5, 0.5, 0.3662], ["Ga", 0.6667, 0.8333, 0.3662], ["Ga", 0.5, 0.0, 0.3662], ["Ga", 0.6667, 0.3333, 0.3662], ["Ga", 0.8333, 0.6667, 0.3662], ["Ga", 0.8333, 0.1667, 0.3662], ["N", 0.1667, 0.6667, 0.353], ["N", 0.3333, 1.0, 0.353], ["N", 0.1667, 0.1667, 0.353], ["N", 0.3333, 0.5, 0.353], ["N", 0.5, 0.8333, 0.353], ["N", 0.5, 0.3333, 0.353], ["N", 0.6667, 0.6667, 0.353], ["N", 0.8333, 1.0, 0.353], ["N", 0.6667, 0.1667, 0.353], ["N", 0.8333, 0.5, 0.353], ["N", 0.0, 0.8333, 0.353], ["N", 1.0, 0.3333, 0.353], ["H", 0.3333, 1.0, 0.3318], ["H", 0.1667, 0.1667, 0.3318], ["H", 0.3333, 0.5, 0.3318], ["H", 0.5, 0.8333, 0.3318], ["H", 0.6667, 0.6667, 0.3318], ["H", 0.6667, 0.1667, 0.3318], ["H", 0.8333, 0.5, 0.3318], ["H", 0.0, 0.8333, 0.3318], ["H", 1.0, 0.3333, 0.3318], ["Ga", 0.008, 0.5014, 0.0025], ["Ga", 0.1828, 0.8334, 0.0005], ["Ga", 0.9908, 0.9935, 0.9992], ["Ga", 0.152, 0.323, 0.998], ["Ga", 0.3376, 0.6823, 0.9991], ["Ga", 0.3301, 0.1657, 0.9989], ["Ga", 0.4991, 0.5012, 0.9972], ["Ga", 0.6751, 0.8363, 0.9981], ["Ga", 0.5016, 0.0003, 0.003], ["Ga", 0.6698, 0.3378, 0.0019], ["Ga", 0.8364, 0.6611, 0.9984], ["Ga", 0.833, 0.1684, 0.0038], ["N", 0.1693, 0.6672, 0.0157], ["N", 0.3363, 0.0053, 0.014], ["N", 0.1618, 0.162, 0.0125], ["N", 0.3282, 0.5003, 0.0087], ["N", 0.5066, 0.8367, 0.0147], ["N", 0.4996, 0.336, 0.012], ["N", 0.6693, 0.6639, 0.0115], ["N", 0.8319, 0.0026, 0.0152], ["N", 0.6664, 0.1705, 0.0143], ["N", 0.8387, 0.4994, 0.0144], ["N", 0.0071, 0.8307, 0.0107], ["N", 0.9993, 0.3327, 0.0152], ["Ga", 0.1674, 0.6671, 0.0549], ["Ga", 0.3332, 0.0009, 0.0541], ["Ga", 0.1655, 0.1658, 0.053], ["Ga", 0.3322, 0.5002, 0.052], ["Ga", 0.5011, 0.8333, 0.0541], ["Ga", 0.4993, 0.3338, 0.0531], ["Ga", 0.6668, 0.6663, 0.0526], ["Ga", 0.8325, 0.9993, 0.0546], ["Ga", 0.6666, 0.1672, 0.0546], ["Ga", 0.8345, 0.5005, 0.0542], ["Ga", 0.0011, 0.8327, 0.0527], ["Ga", 0.0007, 0.3335, 0.0547], ["N", 0.0, 0.5, 0.0671], ["N", 0.1667, 0.8333, 0.0671], ["N", 0.0, 0.0, 0.0671], ["N", 0.1667, 0.3333, 0.0671], ["N", 0.3333, 0.6667, 0.0671], ["N", 0.3333, 0.1667, 0.0671], ["N", 0.5, 0.5, 0.0671], ["N", 0.6667, 0.8333, 0.0671], ["N", 0.5, 0.0, 0.0671], ["N", 0.6667, 0.3333, 0.0671], ["N", 0.8333, 0.6667, 0.0671], ["N", 0.8333, 0.1667, 0.0671], ["Ga", 0.0, 0.5, 0.1077], ["Ga", 0.1667, 0.8333, 0.1077], ["Ga", 0.0, 0.0, 0.1077], ["Ga", 0.1667, 0.3333, 0.1077], ["Ga", 0.3333, 0.6667, 0.1077], ["Ga", 0.3333, 0.1667, 0.1077], ["Ga", 0.5, 0.5, 0.1077], ["Ga", 0.6667, 0.8333, 0.1077], ["Ga", 0.5, 0.0, 0.1077], ["Ga", 0.6667, 0.3333, 0.1077], ["Ga", 0.8333, 0.6667, 0.1077], ["Ga", 0.8333, 0.1667, 0.1077], ["N", 0.1667, 0.6667, 0.1209], ["N", 0.3333, 1.0, 0.1209], ["N", 0.1667, 0.1667, 0.1209], ["N", 0.3333, 0.5, 0.1209], ["N", 0.5, 0.8333, 0.1209], ["N", 0.5, 0.3333, 0.1209], ["N", 0.6667, 0.6667, 0.1209], ["N", 0.8333, 1.0, 0.1209], ["N", 0.6667, 0.1667, 0.1209], ["N", 0.8333, 0.5, 0.1209], ["N", 0.0, 0.8333, 0.1209], ["N", 1.0, 0.3333, 0.1209], ["Ga", 0.1667, 0.6667, 0.1615], ["Ga", 0.3333, 1.0, 0.1615], ["Ga", 0.1667, 0.1667, 0.1615], ["Ga", 0.3333, 0.5, 0.1615], ["Ga", 0.5, 0.8333, 0.1615], ["Ga", 0.5, 0.3333, 0.1615], ["Ga", 0.6667, 0.6667, 0.1615], ["Ga", 0.8333, 1.0, 0.1615], ["Ga", 0.6667, 0.1667, 0.1615], ["Ga", 0.8333, 0.5, 0.1615], ["Ga", 0.0, 0.8333, 0.1615], ["Ga", 1.0, 0.3333, 0.1615], ["N", 0.0, 0.5, 0.1748], ["N", 0.1667, 0.8333, 0.1748], ["N", 0.0, 0.0, 0.1748], ["N", 0.1667, 0.3333, 0.1748], ["N", 0.3333, 0.6667, 0.1748], ["N", 0.3333, 0.1667, 0.1748], ["N", 0.5, 0.5, 0.1748], ["N", 0.6667, 0.8333, 0.1748], ["N", 0.5, 0.0, 0.1748], ["N", 0.6667, 0.3333, 0.1748], ["N", 0.8333, 0.6667, 0.1748], ["N", 0.8333, 0.1667, 0.1748], ["Ga", 0.0, 0.5, 0.2153], ["Ga", 0.1667, 0.8333, 0.2153], ["Ga", 0.0, 0.0, 0.2153], ["Ga", 0.1667, 0.3333, 0.2153], ["Ga", 0.3333, 0.6667, 0.2153], ["Ga", 0.3333, 0.1667, 0.2153], ["Ga", 0.5, 0.5, 0.2153], ["Ga", 0.6667, 0.8333, 0.2153], ["Ga", 0.5, 0.0, 0.2153], ["Ga", 0.6667, 0.3333, 0.2153], ["Ga", 0.8333, 0.6667, 0.2153], ["Ga", 0.8333, 0.1667, 0.2153], ["N", 0.1667, 0.6667, 0.2286], ["N", 0.3333, 1.0, 0.2286], ["N", 0.1667, 0.1667, 0.2286], ["N", 0.3333, 0.5, 0.2286], ["N", 0.5, 0.8333, 0.2286], ["N", 0.5, 0.3333, 0.2286], ["N", 0.6667, 0.6667, 0.2286], ["N", 0.8333, 1.0, 0.2286], ["N", 0.6667, 0.1667, 0.2286], ["N", 0.8333, 0.5, 0.2286], ["N", 0.0, 0.8333, 0.2286], ["N", 1.0, 0.3333, 0.2286], ["H", 0.3333, 1.0, 0.2497], ["H", 0.1667, 0.1667, 0.2497], ["H", 0.3333, 0.5, 0.2497], ["H", 0.5, 0.8333, 0.2497], ["H", 0.6667, 0.6667, 0.2497], ["H", 0.6667, 0.1667, 0.2497], ["H", 0.8333, 0.5, 0.2497], ["H", 0.0, 0.8333, 0.2497], ["H", 1.0, 0.3333, 0.2497], ["B", 0.9973, 0.8152, 0.866], ["O", 0.2139, 0.261, 0.7848], ["O", 0.1817, 0.6394, 0.6668], ["Ga", 0.1088, 0.479, 0.7281], ["O", 0.3434, 0.1566, 0.7728], ["O", 0.6652, 0.1732, 0.9096], ["O", 0.6549, 0.9488, 0.7762], ["Ga", 0.463, 0.8229, 0.6397], ["B", 0.0205, 0.809, 0.917], ["Ga", 0.2114, 0.4429, 0.8986], ["O", 0.152, 0.5518, 0.921], ["B", 0.7686, 0.0783, 0.7758], ["O", 0.4274, 0.9438, 0.6169], ["B", 0.9453, 0.1783, 0.9512], ["O", 0.4613, 0.496, 0.6188], ["O", 0.3129, 0.8099, 0.9726], ["O", 0.1028, 0.9514, 0.862], ["B", 0.9314, 0.0038, 0.7555], ["B", 0.2176, 0.3776, 0.7763], ["B", 0.0215, 0.7027, 0.8003], ["B", 0.3692, 0.526, 0.6303], ["O", 0.9364, 0.743, 0.8426], ["O", 0.7278, 0.7908, 0.9299], ["O", 0.0244, 0.306, 0.7077], ["B", 0.3745, 0.8485, 0.7657], ["B", 0.413, 0.0851, 0.7715], ["O", 0.2749, 0.4996, 0.7909], ["O", 0.5156, 0.655, 0.7814], ["O", 0.0291, 0.5683, 0.7454], ["O", 0.9752, 0.8793, 0.9336], ["O", 0.7212, 0.8128, 0.6695], ["B", 0.8507, 0.8296, 0.6717], ["B", 0.9434, 0.6031, 0.732], ["B", 0.2827, 0.6443, 0.6836], ["Ga", 0.0226, 0.5, 0.6527], ["B", 0.3593, 0.2259, 0.7033], ["O", 0.8905, 0.6841, 0.7419], ["O", 0.0695, 0.2343, 0.9642], ["O", 0.8848, 0.6816, 0.6168], ["Ga", 0.6014, 0.3354, 0.8417], ["O", 0.3281, 0.6973, 0.8319], ["O", 0.8026, 0.1328, 0.62], ["O", 0.6312, 0.002, 0.6558], ["B", 0.0463, 0.5127, 0.941], ["B", 0.8677, 0.601, 0.6826], ["O", 0.267, 0.5922, 0.7092], ["B", 0.3323, 0.0106, 0.6843], ["B", 0.2894, 0.6641, 0.8601], ["B", 0.7221, 0.4156, 0.6461], ["O", 0.3257, 0.3951, 0.9211], ["O", 0.6255, 0.182, 0.684], ["O", 0.7137, 0.369, 0.6206], ["O", 0.2234, 0.1983, 0.865], ["B", 0.4111, 0.896, 0.9525], ["O", 0.8067, 0.127, 0.6915], ["B", 0.9927, 0.1591, 0.9017], ["B", 0.1714, 0.3129, 0.6409], ["O", 0.5181, 0.2764, 0.9119], ["B", 0.8534, 0.8592, 0.9437], ["O", 0.5658, 0.7709, 0.9661], ["O", 0.5227, 0.0221, 0.9638], ["O", 0.1247, 0.7944, 0.9278], ["O", 0.0009, 0.0134, 0.6196], ["O", 0.0179, 0.5607, 0.6174], ["O", 0.6155, 0.3734, 0.6647], ["Ga", 0.6771, 0.1731, 0.9455], ["B", 0.925, 0.7775, 0.7628], ["B", 0.4322, 0.5062, 0.9353], ["O", 0.9104, 0.4752, 0.9341], ["O", 0.7687, 0.1942, 0.785], ["O", 0.6383, 0.882, 0.6186], ["O", 0.2901, 0.1049, 0.6872], ["O", 0.8998, 0.5867, 0.8081], ["B", 0.5864, 0.2213, 0.8962], ["O", 0.7081, 0.3451, 0.9627], ["B", 0.706, 0.0155, 0.6315], ["O", 0.6257, 0.7312, 0.7265], ["O", 0.4854, 0.6371, 0.9262], ["O", 0.8551, 0.9013, 0.9707], ["B", 0.5825, 0.2765, 0.6854], ["O", 0.2944, 0.2886, 0.7143], ["B", 0.2644, 0.7217, 0.8112], ["O", 0.3434, 0.7367, 0.7848], ["O", 0.4282, 0.844, 0.7409], ["O", 0.0345, 0.0429, 0.737], ["B", 0.8527, 0.6047, 0.834], ["B", 0.6494, 0.2058, 0.7883], ["B", 0.5983, 0.7407, 0.9411], ["O", 0.3575, 0.9542, 0.7078], ["O", 0.1216, 0.3245, 0.616], ["O", 0.4806, 0.4611, 0.9576], ["O", 0.868, 0.7202, 0.6811], ["O", 0.4411, 0.3459, 0.8429], ["O", 0.1474, 0.7249, 0.81], ["O", 0.8534, 0.5185, 0.6588], ["B", 0.4548, 0.9252, 0.7173], ["B", 0.2787, 0.1881, 0.7932], ["O", 0.0199, 0.799, 0.7825], ["B", 0.1097, 0.071, 0.8708], ["O", 0.5784, 0.9593, 0.7038], ["O", 0.9624, 0.7569, 0.8915], ["O", 0.249, 0.7452, 0.8733], ["O", 0.0814, 0.5116, 0.9677], ["B", 0.816, 0.4781, 0.9526], ["O", 0.003, 0.0588, 0.8872], ["O", 0.6235, 0.2663, 0.809], ["O", 0.2807, 0.44, 0.6511], ["O", 0.2995, 0.5558, 0.8703], ["O", 0.047, 0.2921, 0.8939], ["O", 0.1534, 0.3712, 0.7514], ["O", 0.136, 0.8091, 0.617], ["O", 0.3473, 0.9644, 0.6588], ["O", 0.9394, 0.3246, 0.6633], ["O", 0.8578, 0.8602, 0.764], ["O", 0.7446, 0.5103, 0.8479], ["B", 0.3879, 0.6258, 0.7858], ["O", 0.916, 0.1147, 0.9262], ["O", 0.3612, 0.6461, 0.6201], ["O", 0.1161, 0.1905, 0.6554], ["O", 0.2679, 0.1447, 0.8196], ["O", 0.9694, 0.9546, 0.6669], ["O", 0.8266, 0.597, 0.9623], ["O", 0.8939, 0.0959, 0.765], ["O", 0.407, 0.8652, 0.926], ["B", 0.9218, 0.2525, 0.6868], ["Ga", 0.5958, 0.7924, 0.6954], ["B", 0.3153, 0.2328, 0.8428], ["O", 0.3485, 0.1131, 0.6203], ["O", 0.5517, 0.1434, 0.7665], ["B", 0.0281, 0.0529, 0.6462], ["B", 0.0107, 0.6908, 0.6187], ["Ga", 0.3992, 0.2737, 0.9361], ["Ga", 0.2379, 0.7462, 0.9102], ["Ga", 0.1203, 0.2229, 0.7259], ["O", 0.5008, 0.2798, 0.7063], ["O", 0.9041, 0.5514, 0.7052], ["O", 0.3369, 0.9403, 0.7741], ["O", 0.3153, 0.1447, 0.9617], ["B", 0.6667, 0.0808, 0.6832], ["O", 0.8272, 0.1723, 0.9644], ["B", 0.3658, 0.0123, 0.6316], ["O", 0.4251, 0.7277, 0.6739], ["O", 0.5827, 0.2146, 0.8687], ["Ga", 0.6456, 0.7967, 0.7604]]}, "definitions": "The barrier for holes is the channel's valence edge less the insulator's, and that for electrons is the insulator's conduction edge less the channel's. By our own rule, the glass's valence edge passes over one filled level for every 20 anions, which in oxides usually puts it 0.2 to 0.7 eV under the highest, and with nitrogen can put it further. Its conduction edge passes over up to as many empty levels that are spread over fewer than ten atoms.", "run_times": ["r²SCAN and HSE06 on the channel's crystal (4 atoms): 11 s on 16 vCPUs (Intel Xeon).", "melt, quench and vibrations of the glass with PET-MAD, 6 runs (125 atoms): 2,981 to 3,086 s each on 4 vCPUs (AMD EPYC).", "r²SCAN relaxation of the glass in the DFT code, 6 runs (125 atoms): 548 to 1,232 s each on 16 vCPUs (AMD EPYC, Intel Xeon).", "levels of the glass in the DFT code, once with HSE06 and twice with dielectric-dependent PBE0, 6 runs (125 atoms): 271 to 444 s each on 16 vCPUs (AMD EPYC).", "melt and quench of the insulator on the channel with PET-MAD, 10 runs (312 atoms): 789 to 1,747 s each on 16 vCPUs (AMD EPYC, Intel Xeon).", "r²SCAN relaxation of the stack in the DFT code, 10 runs (402 atoms): 391 to 982 s each on 16 vCPUs (AMD EPYC, Intel Xeon)."]}